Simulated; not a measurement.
{"formula": "TiV4Ir5", "space_group": "Pmma", "property": "magnetic moments under pressure", "method": {"name": "r²SCAN, from cells of slightly less and more volume with the shape and atoms relaxed, at 0 K", "program": "dft", "known_error": "In our tests of r²SCAN on three strongly magnetic metals, the net moment's fall with pressure was within 12% of the measured one in two of them, but three times too small in YFe₂, and in 29 crystals whose d ln m/d ln V was 1 or more, another meta-GGA found no magnetic order in half, and typically differed by a factor of two in the rest."}, "notes": ["The values leave out spin–orbit coupling.", "The remaining notes are on the crystal's structure and ground state.", "r²SCAN can give a metal moments that are too large, or that the real one lacks, and can choose the wrong order."], "caution": "Some of these results are doubtful; see the notes after them.", "structure": {"cell": {"a": 4.013, "b": 17.713, "c": 7.839}, "sites": [["Ti", "2e", 0.25, 0, 0.1004], ["Ti", "2e", 0.25, 0, 0.6494], ["V", "4k", 0.25, 0.1998, 0.5973], ["V", "4k", 0.25, 0.2006, 0.1553], ["V", "4k", 0.25, 0.3971, 0.1089], ["V", "4k", 0.25, 0.4015, 0.6385], ["Ir", "2f", 0.25, 0.5, 0.3751], ["Ir", "2f", 0.25, 0.5, 0.876], ["Ir", "4k", 0.25, 0.0936, 0.3748], ["Ir", "4k", 0.25, 0.1141, 0.8762], ["Ir", "4k", 0.25, 0.2896, 0.8758], ["Ir", "4k", 0.25, 0.307, 0.3753]], "relaxed_in": "r²SCAN", "starting_structure": "a calculated one from the Alexandria database"}, "values": {"log_moment_slope_with_log_volume": 6.93, "hydrostatic_bulk_modulus_GPa": 272}, "ground_state": {"method": "r²SCAN", "program": "dft", "energy_above_hull_meV_per_atom": 50, "magnetic_order": "ferrimagnetic", "kind_of_order_is_decided_in_this_method": false}, "notes_on_the_results": {"notes": ["With 2% less and more volume (steps of 0.02 in ln V), and the shape and atoms relaxed, in the same magnetic order, the pressure changes by +5.72 and −5.16 GPa, which is a bulk modulus of 272 GPa. Each 1% of volume changes a by 0.34%, b by 0.31% and c by 0.34%.", "The integral of the spin density's size, which is 0.20 μB per atom, changes by −12.23% when squeezed and by +15.48% when stretched, so d ln m/d ln V is 6.93. The net moment changes by +0.009 and −0.034 μB per formula unit.", "Its elastic constants didn't settle whether the structure is mechanically stable, and these results are for it with its symmetry kept.", "The remaining notes are on the crystal's structure and ground state.", "The crystal's relaxation began in space group P4/mmm with 10 atoms in the primitive cell, and didn't keep that symmetry.", "The magnetic order is undecided, since the lowest states are too close to rank with confidence.", "Against the structure on which the magnetic orders were first compared, the lowest one's relaxation strains the crystal by up to 1.8% and shifts atoms by up to 0.24 Å."]}, "run_times": {"this_property": ["r²SCAN relaxation in a fixed cell, 6 runs (40 atoms, 180 k-points, spin-polarised): from 3.9 min (4 steps) to 7.5 min (5 steps) on 16 vCPUs, summing to 32 min."]}}